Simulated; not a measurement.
{"formula": "Pd5CuAu4", "space_group": "P4/mmm", "property": "Bader charges", "method": {"name": "r²SCAN, with Bader's analysis of the density", "program": "our DFT code", "known_error": "In our tests on over 100 crystals, our DFT code's and VASP's mean charges of an element differed by 0.01 e in the median, and by about 0.3 e at most, in perchlorates, where our DFT code's match a calculation with all the electrons."}, "notes": ["Sites are numbered by element in the order of the structure's list, and are given only where an element's atoms differ by 0.05 e or more.", "A Bader charge is not an oxidation state: in a salt it's usually smaller, and in an alloy it also counts how the atoms share the space.", "Our own script averages the atoms' charges, and gives any maximum of the density on a bond between two like atoms of a non-metal or metalloid to those atoms.", "Electrons between the atoms, as in an electride, count as an atom's unless the density has a maximum there.", "The values leave out spin–orbit coupling."], "values": {"mean_charges_e": {"Pd": 0.0, "Cu": 0.27, "Au": -0.07}, "charges_of_unlike_sites_e": {"Pd1": 0.07, "Pd2": 0.07, "Pd3": -0.09}, "mean_basin_volumes_Å3": {"Pd": 15.2, "Cu": 10.9, "Au": 17.2}}, "structure": {"cell": {"a": 2.837, "c": 19.349}, "sites": [["Pd", "1a", 0, 0, 0], ["Pd", "2g", 0, 0, 0.2074], ["Pd", "2g", 0, 0, 0.4154], ["Cu", "1d", 0.5, 0.5, 0.5], ["Au", "2h", 0.5, 0.5, 0.1037], ["Au", "2h", 0.5, 0.5, 0.311]], "relaxed_in": "r²SCAN", "starting_structure": "a calculated one from the Alexandria database"}, "ground_state": {"method": "r²SCAN", "program": "our DFT code", "energy_above_hull_meV_per_atom": 14, "magnetic_order": "none"}, "run_times": {"this_property": ["Our DFT code, r²SCAN single point with Bader charges (10 atoms, 576 k-points): 37 s on 4 vCPUs (AMD EPYC)."]}}